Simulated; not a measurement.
{"formula": "Be2SnSiAs4", "space_group": "I-4", "property": "point defect", "of": {"defect": "Al on Be's site", "site": ["Be", "2c", 0, 0.5, 0.25]}, "method": {"name": "HSE06 supercell at one k-point, with the atoms held where r²SCAN left them after a search in PBEsol, and corrected for its size", "program": "VASP 6.6.1, with our DFT code for the band gap and the permittivities, and pydefect 0.10.1 for the correction"}, "notes": ["Charges from +1 to −1 were calculated, in a supercell of 48 atoms whose images lie 10.2 Å apart. There, at one mean-value k-point, away from Γ, VASP relaxed eleven defect structures with PBEsol, and then, with r²SCAN, the best at each charge that the defect held. A relaxation stops, often at its first step in the second functional, once it is predicted to gain under 4 meV more in the first or 8 meV in the second, and that gain is counted. One that runs out of steps may have up to 50 meV left. The size correction (after Kumagai and Oba) uses a static permittivity of 12.0 to 12.1 by axis. Of two sites it is on the one that is lowest at a charge of +1, by 0.15 eV in PBEsol. Its other charges were started only there, and on another site its levels may differ.", "Only the nearest neighbours are listed, so longer bonds may be left out.", "A shallow level's depth isn't the hybrid's own, since the model takes its mass and permittivity from the study in r²SCAN.", "The remaining notes are on the crystal's structure and ground state.", "With spin–orbit coupling a gap in r²SCAN is usually too narrow, so it needn't be nearer the real one than the gap without."], "caution": "Some of these results are doubtful; see the notes after them.", "structure": {"cell": {"a": 5.475, "c": 10.974}, "sites": [["Be", "2a", 0, 0, 0], ["Be", "2c", 0, 0.5, 0.25], ["Sn", "2b", 0, 0, 0.5], ["Si", "2d", 0, 0.5, 0.75], ["As", "8g", 0.2164, 0.23, 0.1322]], "relaxed_in": "r²SCAN", "starting_structure": "a calculated one from the Open Quantum Materials Database"}, "values": {"host_band_gap_eV": 1.31, "stable_charges": [1, 0], "transition_levels": [{"charges": "+1/0", "above_valence_band_eV": 1.29, "below_conduction_band_eV": 0.03, "kind": "shallow donor"}]}, "ground_state": {"method": "r²SCAN", "program": "our DFT code", "energy_above_hull_meV_per_atom": 14, "magnetic_order": "none"}, "notes_on_the_results": {"notes": ["VASP then ran HSE06 on two of the defect's structures and on the perfect cell, with the atoms held. Those are the states that were stable in r²SCAN or might become so, and the hybrid hasn't tested any other charge. The valence-band top is the perfect cell's highest level, moved by r²SCAN's step from its k-point to the true top, and the gap of 1.3 eV is HSE06's by our DFT code. These values leave out spin–orbit coupling, which narrows the ground state's gap by 0.10 eV.", "As the Fermi level rises through the gap, the defect's charge goes from +1 to 0. (+1/0) is shallow: no deeper state of its electron was found, and a hydrogen-like model with a calculated band mass of 0.31 free-electron masses binds it by roughly 0.029 eV. No negative state was found to be stable in the gap.", "Counting from the valence-band top, the study from r²SCAN's energies, in the same gap, has (+1/0) shallow, about 0.029 eV from the conduction-band bottom by a hydrogen-like model.", "At a charge of +1, it has 4 As at 2.44 Å, where Be had 4 As at 2.29 Å.", "In HSE06 some of the charge is in a band at a charge of 0, so that state is left out.", "At a charge of −1 the extra electrons spread widely from each of the search's usual starting structures that settled in PBEsol, whose conduction band lies too low. So four distorted starting structures were relaxed again at a k-point where that band lies 0.52 eV higher. None gave a settled structure with those electrons localised in the gap. A DX centre isn't ruled out.", "These further numbers aren't settled. A state at a charge of 0 isn't counted, since some of the charge is in a band. If it is counted, then by HSE06's own states, at +1 and 0, (+1/0) lies 0.02 eV below the conduction-band bottom. The energy of so spread an electron depends on the cell. At its one k-point, the perfect crystal's lowest empty level lies 0.34 eV above the conduction-band bottom, and the electron gains up to 0.13 eV by exchange with itself.", "The remaining notes are on the crystal's structure and ground state.", "At its size, the gap in r²SCAN is typically 20 to 40% too narrow, by our tests, and can be under half the real one."], "on_the_method": {"known_error": "Twenty donors' levels were 0.13 eV from measured ones on average, but the eight deeper than 0.1 eV were 0.3 off and the worst 1.2."}}, "run_times": {"this_property": ["Our DFT code, r²SCAN single point (8 atoms, 75 k-points): 7 s on 4 vCPUs (AMD EPYC).", "Our DFT code, HSE06 single point with band energies (8 atoms, 5×5×5 k-mesh, bands at 4 k-points): 92 s on 16 vCPUs (AMD EPYC).", "Our DFT code, r²SCAN single point with band energies (8 atoms, 128 k-points, bands at 4 k-points): 9 s on 4 vCPUs (AMD EPYC).", "Our DFT code, r²SCAN DFPT Γ-point phonons, permittivity and Born charges with their ground state (8 atoms, 128 k-points, 432-point k-mesh for the density and further k-points of its own for the field's response): 82 s on 16 vCPUs (AMD EPYC).", "pydefect, finite-size charge corrections, 11 runs: 2 s each on 4 vCPUs (Intel Xeon), summing to 22 s.", "Its runs, timed or not, include those on the perfect crystal, and the semilocal search for the defect's structures."]}}